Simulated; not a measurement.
{"formula": "Tb2Te4O11", "space_group": "C2/c", "property": "lattice thermal conductivity", "of": {"temperature_K": 600}, "method": {"name": "the phonons' Boltzmann equation with three-phonon, four-phonon and isotope scattering, and wave-like tunnelling between branches, on forces from r²SCAN", "program": "Our DFT code, phono3py 4.13 and FourPhonon 1.3, with our own scripts for the force constants", "known_error": "In our test of r²SCAN near 300 K on 7 crystals with such strongly damped phonons, it was typically a factor of 1.4 from the measured value, and mostly too low."}, "notes": ["The conductivity is a mean over directions, for the perfect lattice as it is at 0 K, whether or not that survives to this temperature.", "The force constants were fitted to the forces in 70 randomly displaced supercells, with Born charges found by perturbation theory in our DFT code with r²SCAN.", "The strongest bonds set the cubic forces' share, which says little of a loosely held atom.", "The carriers' medians are weighted by the heat that each mode carries, and that of the free path needn't be the product of the other two. These medians follow whichever modes still carry the heat, so more scattering can raise them.", "The carriers' speed along a direction is only its part that way, and the figures that name no direction are of the mean.", "Branches are counted from the lowest at each wavevector.", "The phonons' mesh has 162 wavevectors, and a listed mode's share of the heat is that of all its equivalent wavevectors together. The modes nearest Γ also stand for the longer waves that the mesh misses, so their shares, and those of the lowest frequencies, depend on the mesh. The four-phonon rates are sampled at random, so the lifetime and share of a mode that is scattered mostly that way can be far off.", "Tunnelling between branches is in the conductivity, and is left out of the shares of the heat and of the medians.", "The 4f levels of Tb, which scatter phonons and hold heat in a real crystal, are left out.", "An element's sites are numbered in the order in which the structure lists them.", "Wavevectors q are in the reciprocal axes of the conventional cell.", "Our tests of these vibrations against measurement had no crystal with a partly filled 4f shell in the core.", "The values leave out spin–orbit coupling.", "The remaining notes are on the crystal's structure and ground state.", "Tb is calculated as trivalent, with its 4f electrons held in the core, so their moment and levels are left out. Its PAW file is pslibrary's, regenerated with an added f projector that was set by agreement with VASP.", "Tb's filled 4f level can really lie above the anions' bands, and narrow the gap greatly.", "The gap in r²SCAN is usually too narrow, unless a real 4f level lies inside it.", "The ground state's values with spin–orbit coupling are our DFT code's without it, plus the changes that VASP finds in r²SCAN, since our DFT code can't add it with our PAW files that hold 4f electrons in the core."], "caution": "Some of these results are doubtful; see the notes after them.", "values": {"conductivity_W_per_m_K": 1.5, "conductivity_by_axis_W_per_m_K": {"a": 1.9, "b": 1.5, "c": 1.4}, "principal_conductivities_W_per_m_K": [0.85, 1.5, 2.2], "isotopically_pure_conductivity_W_per_m_K": 1.5, "conductivity_in_100_nm_grains_W_per_m_K": 1.3, "conductivity_by_axis_within_one_100_nm_grain_W_per_m_K": {"a": 1.7, "b": 1.3, "c": 1.2}, "frequency_below_which_heat_is_carried_in_100_nm_grains_cm-1": {"50%": 47, "90%": 227}, "percent_of_heat_by_the_lowest_three_branches_in_100_nm_grains": 47, "lattice_thermal_diffusivity_mm2_per_s": 0.57, "isochoric_heat_capacity_MJ_per_m3_K": 2.64, "heat_carriers": {"median_free_path_nm": 13, "median_speed_km_per_s": 2.3, "median_lifetime_ps": 5.5, "percent_of_heat_capacity_that_carries_half_the_heat": 0.42}, "heat_carriers_along_the_best_direction": {"median_speed_km_per_s": 2.0, "median_lifetime_ps": 4.8, "percent_of_heat_capacity_that_carries_half_the_heat": 0.27}, "heat_carriers_along_the_worst_direction": {"median_speed_km_per_s": 1.5, "median_lifetime_ps": 5.9, "percent_of_heat_capacity_that_carries_half_the_heat": 0.22}, "frequency_below_which_heat_is_carried_cm-1": {"50%": 40, "90%": 175}, "percent_of_heat_by_frequency_cm-1": {"0 to 50": 64, "50 to 100": 20, "100 to 150": 5, "150 to 200": 3, "200 to 250": 2, "250 to 300": 1, "300 to 350": 1, "over 350": 5}, "percent_of_heat_by_branch": {"1": 15, "2": 19, "3": 19, "4": 8, "5": 13, "6": 5, "7 to 102": 21}, "modes_that_carry_the_most_heat": [{"branch": 3, "at": "q = (0, 0, 1/3)", "equivalent_wavevectors": 2, "frequency_cm-1": 25, "speed_km_per_s": 4.2, "lifetime_ps": 22, "percent_of_heat": 7.3}, {"branch": 3, "at": "q = (0, 1/9, 0)", "equivalent_wavevectors": 2, "frequency_cm-1": 30, "speed_km_per_s": 4.0, "lifetime_ps": 17, "percent_of_heat": 5.0}, {"branch": 5, "at": "q = (0, 1/9, 1/3)", "equivalent_wavevectors": 4, "frequency_cm-1": 40, "speed_km_per_s": 3.7, "lifetime_ps": 9.8, "percent_of_heat": 4.5}, {"branch": 2, "at": "q = (0, 1/9, 0)", "equivalent_wavevectors": 2, "frequency_cm-1": 20, "speed_km_per_s": 2.7, "lifetime_ps": 22, "percent_of_heat": 2.9}, {"branch": 2, "at": "q = (0, 0, 1/3)", "equivalent_wavevectors": 2, "frequency_cm-1": 18, "speed_km_per_s": 2.5, "lifetime_ps": 22, "percent_of_heat": 2.7}, {"branch": 2, "at": "q = (1/3, 0, −1/3)", "equivalent_wavevectors": 2, "frequency_cm-1": 30, "speed_km_per_s": 2.9, "lifetime_ps": 12, "percent_of_heat": 2.5}, {"branch": 1, "at": "q = (1/3, 0, −1/3)", "equivalent_wavevectors": 2, "frequency_cm-1": 24, "speed_km_per_s": 2.5, "lifetime_ps": 17, "percent_of_heat": 2.3}, {"branch": 1, "at": "q = (0, 0, 1/3)", "equivalent_wavevectors": 2, "frequency_cm-1": 17, "speed_km_per_s": 2.6, "lifetime_ps": 16, "percent_of_heat": 2.2}], "heat_capacity_weighted_anharmonic_linewidth_percent_of_frequency": 5.2, "cubic_forces_at_classical_thermal_displacements_percent_of_harmonic": 22, "four_phonon_percent_of_heat_carrying_phonons_scattering": 16, "tunnelling_percent_of_conductivity": 38}, "structure": {"cell": {"a": 12.424, "b": 5.141, "c": 16.164, "beta": 105.66}, "sites": [["Tb", "8f", 0.1183, 0.2478, 0.0365], ["Te", "8f", 0.1208, 0.2213, 0.6987], ["Te", "8f", 0.1291, 0.2192, 0.3743], ["O", "4e", 0, 0.6516, 0.25], ["O", "8f", 0.0239, 0.0836, 0.5961], ["O", "8f", 0.0707, 0.3884, 0.4551], ["O", "8f", 0.1466, 0.4447, 0.1676], ["O", "8f", 0.2079, 0.0444, 0.9461], ["O", "8f", 0.2468, 0.0642, 0.6261]], "relaxed_in": "r²SCAN", "starting_structure": "a measured one from the Crystallography Open Database"}, "ground_state": {"method": "r²SCAN", "program": "our DFT code", "energy_above_hull_meV_per_atom": 0, "magnetic_order_without_4f_moments": "none"}, "notes_on_the_results": {"notes": ["The direction of the lowest principal value lies 27° from the normal to a and b.", "The conductivity would be 13% higher without four-phonon scattering, and unchanged in the relaxation-time approximation.", "Our own correction for the longest sound waves, which phono3py's mesh samples poorly, gives 12% of the conductivity.", "The grains' walls are taken to scatter every phonon. The conductivity in grains includes 0.57 W/(m K) of tunnelling, which was calculated again with the walls' scattering added to the modes' widths. The values by axis within one grain include tunnelling.", "Tunnelling isn't calculated again for the mean values without four-phonon scattering and with one isotope of each element, but is held at 0.57 W/(m K).", "By the fitted force constants, the lowest optical mode at Γ is 40 cm⁻¹, moving the atoms mostly along b, with 42% of its kinetic energy on Te (25% on Te2 and 17% on Te1), 38% on Tb and 20% on O; and the lowest mode of the waves that double the cell, at q = (0, 0, 1/2), is 25 cm⁻¹, with 50% of its kinetic energy on Te (27% on Te2 and 23% on Te1), 33% on Tb and 17% on O. Under 40 cm⁻¹ the fit can be off by tens of cm⁻¹, and can hide a weak instability. A mode can be low because its atoms are heavy, so these shares needn't show which atom is held most loosely.", "At 600 K its phonons are strongly damped. Heat then also shifts their frequencies, which is left out, and can change the value by a third or more.", "A separate calculation of its harmonic spectrum, by frozen waves, found no imaginary mode at its own wavevectors."]}, "run_times": {"this_property": ["Drawing of randomly displaced supercells: 3 s on 4 vCPUs (AMD EPYC).", "Our DFT code, r²SCAN single point, 74 runs: from 10 s (102 atoms, 3 k-points) to 69 s (170 atoms, 4 k-points) on 16 vCPUs, summing to 32 min.", "Our DFT code, r²SCAN DFPT permittivity and Born charges with their ground state (34 atoms, 25 k-points, 192-point k-mesh for the field's response in a reduced basis): 18 min on 16 vCPUs (Intel Xeon).", "phono3py and FourPhonon, phonon Boltzmann transport with three-phonon scattering and randomly sampled four-phonon processes, after a fit of force constants to given forces (34 atoms, 162 three-phonon q-points): 14 min on 16 vCPUs (AMD EPYC).", "Together these used 17 vCPU-hours."]}}